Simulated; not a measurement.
{"formula": "CsIr(SO4)2", "space_group": "C2/m", "property": "band gap under pressure", "method": {"name": "r²SCAN, from cells of slightly less and more volume with the shape and atoms relaxed, at 0 K", "program": "dft", "known_error": "In our tests of r²SCAN on nine mostly stiff crystals without moments, the gap's dE/d ln V was on average 1.0 eV from the measured one and its dE/dP 7 meV per GPa, though a soft crystal's error per GPa can be many times that."}, "notes": ["The slopes leave out spin–orbit coupling, which can change them.", "The remaining notes are on the crystal's structure and ground state.", "In our tests on compounds of Rh, Ir, Pd, Pt or Au with oxygen or a halogen, the gap in r²SCAN was typically 30 to 50% narrower than HSE06's, which may itself be too wide."], "caution": "Some of these results are doubtful; see the notes after them.", "values": {"gap_slope_with_pressure_meV_per_GPa": 9.6, "gap_slope_with_log_volume_eV": -0.32, "least_direct_gap_slope_with_log_volume_eV": -0.3, "hydrostatic_bulk_modulus_GPa": 33.6}, "structure": {"cell": {"a": 8.072, "b": 5.232, "c": 8.676, "beta": 98.02}, "sites": [["Cs", "2a", 0, 0, 0], ["Ir", "2c", 0, 0, 0.5], ["S", "4i", 0.3824, 0, 0.6773], ["O", "4i", 0.2552, 0, 0.5368], ["O", "4i", 0.3191, 0, 0.8253], ["O", "8j", 0.0078, 0.2684, 0.3285]], "relaxed_in": "r²SCAN", "starting_structure": "a calculated one, made by putting other elements into a structure from the Materials Project or the Crystallography Open Database and relaxing it with the learned potential PET-OMat"}, "ground_state": {"method": "r²SCAN", "program": "dft", "energy_above_hull_meV_per_atom": 0, "band_gap_eV": 2.2, "band_gap_with_spin_orbit_eV": 2.17, "magnetic_order": "none"}, "notes_on_the_results": {"notes": ["With 2% less and more volume (steps of 0.02 in ln V), and the shape and atoms relaxed, the pressure changes by +0.70 and −0.65 GPa, which is a bulk modulus of 33.6 GPa. Each 1% of volume changes a by 0.41%, b by 0.00% and c by 0.51%, and the angles too.", "The r²SCAN gap changes by +6 meV when squeezed and by −7 meV when stretched, so dE/d ln V is −0.32 eV and dE/dP is 9.6 meV per GPa.", "The least direct gap changes by +6 meV when squeezed and by −6 meV when stretched, so its dE/d ln V is −0.30 eV and its dE/dP is 9.0 meV per GPa.", "Its elastic constants give a hydrostatic bulk modulus of 30.6 GPa instead, so the modulus and any slopes are rough.", "A slope of under 1 eV in the volume is within the method's error, so even its sign is unsure."]}, "run_times": {"this_property": ["r²SCAN relaxation in a fixed cell, 7 runs (12 atoms, 240 k-points): from 8 s (1 step) to 22 s (5 steps) on 16 vCPUs (Intel Xeon), summing to 1.7 min.", "r²SCAN single point with band energies, 3 runs (12 atoms, bands at 56 k-points): from 14 s (50 k-points) to 15 s (64 k-points) on 4 vCPUs (Intel Xeon), summing to 44 s.", "Together these used 30 vCPU-minutes."]}}